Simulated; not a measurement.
{"formula": "Sn2O(SO4)", "space_group": "P-42_1c", "property": "point defect", "of": {"defect": "N on O's site", "site": ["O", "8e", 0.1653, 0.1871, 0.65]}, "method": {"name": "r²SCAN supercell at one k-point, searched from several starting structures in PBEsol, corrected for its size, and set against HSE06's band edges", "program": "VASP 6.6.1, with our DFT code for the band edges and the permittivity, and pydefect 0.10.1 for the correction", "known_error": "Twenty-four acceptors' levels were 0.26 eV from measured ones on average, and mostly too deep; formation energies were 0.5 eV off for Schottky and Frenkel pairs, nearly all in halides, and a like calculation of neutral oxygen vacancies was 0.8 eV off."}, "notes": ["Charges from +1 to −1 were calculated, in a supercell of 128 atoms whose images lie 14.2 Å apart. There, at one mean-value k-point, away from Γ, VASP relaxed eleven defect structures with PBEsol, and then, with r²SCAN, the best at each charge that the defect held. A relaxation stops, often at its first step in the second functional, once it is predicted to gain under 4 meV more in the first or 8 meV in the second, and that gain is counted. One that runs out of steps may have up to 50 meV left. The size correction (after Kumagai and Oba) uses a static permittivity of 15.7 to 17.3 by axis. Of three sites it is on the one that is lowest at a charge of −1, by 0.15 and 0.24 eV in PBEsol. Its other charges were started only there, and on another site its levels may differ. Of the five sites that O has, only three were calculated.", "The remaining notes are on the crystal's structure and ground state.", "The gap in r²SCAN is typically 20 to 30% too narrow, by our tests."], "caution": "Some of these results are doubtful; see the notes after them.", "structure": {"cell": {"a": 10.979, "c": 8.974}, "sites": [["Sn", "8e", 0.005, 0.1618, 0.1337], ["Sn", "8e", 0.0154, 0.2896, 0.757], ["S", "8e", 0.2072, 0.7925, 0.5078], ["O", "8e", 0.0169, 0.1266, 0.8881], ["O", "8e", 0.102, 0.8322, 0.5989], ["O", "8e", 0.1521, 0.321, 0.438], ["O", "8e", 0.1583, 0.7151, 0.0055], ["O", "8e", 0.1653, 0.1871, 0.65]], "relaxed_in": "r²SCAN", "starting_structure": "a calculated one from the Materials Project"}, "values": {"host_band_gap_eV": 4.59, "stable_charges": [1, -1], "further_charges_may_be_stable": true, "transition_levels": [{"charges": "+1/-1", "above_valence_band_eV": 1.13, "below_conduction_band_eV": 3.46}], "formation_energy_with_fermi_level_at_valence_band_top_eV": {"+1": 2.1, "0": 3.29, "-1": 4.37}, "formation_energy_with_fermi_level_in_mid_gap_eV": 2.07, "growth_for_these_energies": {"favours_the_defect": "most", "chemical_potentials_from_elements_at_0_K_eV": {"N": -1.03, "O": -1.72}, "in_equilibrium_with": ["the phases into which the crystal would decompose, in its place", "N₂ gas at 1000 K and 1 bar", "elemental S", "solid SnO₂ from the Materials Project", "solid Sn(SO₄)₂ from the Materials Project"]}, "capture_of_a_carrier": {"charge_before": 0, "captures": "electron", "zero_phonon_line_eV": 3.51, "relaxation_energy_eV": 1.41, "mean_phonon_energy_meV": 54, "huang_rhys_factor": null, "classical_barrier_to_nonradiative_capture_eV": 0.79, "emission_peak_if_radiative_eV": 2.11, "emission_width_at_300_K_eV": 0.73}}, "ground_state": {"method": "r²SCAN", "program": "our DFT code", "energy_above_hull_meV_per_atom": 164, "magnetic_order": "none"}, "notes_on_the_results": {"notes": ["Aligned by the mean electrostatic potential, HSE06's valence-band top lies 0.38 eV below r²SCAN's, and its conduction-band bottom 0.27 eV above r²SCAN's, whose gap is 3.94 eV with the supercell's settings. These values leave out spin–orbit coupling, which narrows the ground state's gap by 0.02 eV. Unless it is said below, a deep level stays put while those edges move, so its depth changes by that edge's shift.", "The level (+1/−1) takes more than one electron at once, but there the charge 0 lies 0.05 eV higher, so near that a negative U isn't shown.", "At a charge of −1, it has 1 S at 1.53 Å and 1 Sn at 2.16 Å, where O had 1 S at 1.51 Å and 1 Sn at 2.21 Å. At a charge of +1, it has 1 S at 1.59 Å and 2 Sn at 2.06 to 2.21 Å, where O had 1 S at 1.51 Å and 1 Sn at 2.21 Å, and lies 0.5 Å off the site.", "These energies put the crystal 164 meV per atom above its competing phases of other formulas, so it is taken as level with them, which narrows the chemical potentials' range or fixes them.", "At a charge of 0 the defect can capture an electron from the conduction-band bottom, which frees 3.51 eV. The atoms then move, by 7.1 amu^½ Å in mass-weighted distance, and give 1.41 eV to phonons, so the emission peaks at 2.11 eV. Of that relaxation, 0.34 eV is the correction for the cell's size, mostly for the ions' polarisation beyond it. The motion and its forces are only those within the cell. By the forces that set off that motion, the phonons' mean energy is 54 meV, and so the Huang–Rhys factor is 26. That makes the band 0.65 eV wide at half its height in the cold, and 0.73 eV at 300 K. The two states' parabolas cross 0.79 eV up, which is the classical barrier to capture without light. Any error in HSE06's gap passes into these energies. This capture is at the level (0/−1), 1.08 eV above the valence-band top and 3.51 eV below the conduction-band bottom. That isn't among the levels above, since the state at a charge of 0 misses being stable by 0.05 eV where it comes nearest. In that state, with one unpaired electron and 62% of the atoms' spin on one Sn and one N, it has 1 S at 1.57 Å and 2 Sn at 2.17 to 2.22 Å, where O had 1 S at 1.51 Å and 1 Sn at 2.21 Å, and lies 0.3 Å off the site. Stiff modes rule the phonons' mean energy, and far softer ones the atoms' motion, so that Huang–Rhys factor can't be trusted. The electron is taken from its band's edge, though by this method it first traps itself in this crystal, by 0.81 eV, which would lower the zero-phonon line by as much. In our tests in GaN, this method's emission peaks were 0.15 to 0.9 eV too low.", "N₂ and O₂ are taken as no richer than at 1000 K and 1 bar, and all else is at 0 K. With the Fermi level less than 0.22 eV below the conduction-band bottom its energy is below zero, so it would form until it had pushed the Fermi level back. No growth is in equilibrium with so unstable a crystal. Its own atoms' chemical potentials are on average 0.16 eV higher than those that are used, and one element's may be many times that, which would shift the formation energies, but not the levels.", "Only the nearest neighbours are listed, so longer bonds may be left out. HSE06 often makes so wide a gap too narrow, by a few tenths of an eV or, in the widest, by over 2 eV, so levels may lie further from one edge or both than is given, and one just inside the true gap may be missed. The edges' error also passes into the formation energies of charged states, and of those with a shallow or localised carrier.", "The remaining notes are on the crystal's structure and ground state.", "Learned potentials relaxed some other structures of this formula and put them higher, and DFT didn't calculate them, so one may still be lower."]}, "run_times": {"this_property": ["Our DFT code, r²SCAN single point, 2 runs (64 atoms): 30 s (3×3×3 k-mesh) and 2.2 min (54 k-points) on 4 vCPUs (Intel Xeon).", "Our DFT code, HSE06 single point (64 atoms, 4 k-points): 5.3 min on 32 vCPUs (Intel Xeon).", "Our DFT code, r²SCAN single point with band energies (64 atoms, 16 k-points, bands at 4 k-points): 25 s on 16 vCPUs (Intel Xeon).", "Our DFT code, r²SCAN DFPT Γ-point phonons, permittivity and Born charges with their ground state (64 atoms, 3×3×3 k-mesh, further k-points of its own for the field's response): 9.2 min on 16 vCPUs (AMD EPYC).", "pydefect, finite-size charge corrections, 12 runs: 2 to 3 s each on 4 vCPUs (AMD EPYC), summing to 29 s.", "Its runs, timed or not, include those on the perfect crystal, and any on an element, but not those behind its hull of competing phases."]}}